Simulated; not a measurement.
{"formula": "Cs2PaCl6", "space_group": "P-3m1", "property": "effective masses", "method": {"name": "r²SCAN+rVV10 without spin–orbit coupling or phonons, as the bare bands' conductivity masses, averaged over each edge's carriers at 300 K", "program": "The DFT code and BoltzTraP2 26.3.1"}, "notes": ["A carrier's mass is the harmonic mean over directions.", "The distance to the next band is the least at one k-point, among the states within 0.1 eV of the edge.", "A density-of-states mass is that of one band with both spins which would hold as many carriers.", "The moments are held in their order, which a real crystal may have lost at 300 K. Another order, even of nearly the same energy, can halve or double a heavy mass.", "Values are capped at 50 mₑ. A heavier mass is only rough, and the interpolation's noise can make it far too light.", "In reality an actinide's 5f bands are much changed by spin–orbit coupling and by correlation, which are left out, so the figures for any edge that is made of them are only a rough guide.", "The remaining notes are on the crystal's structure and ground state.", "Few compounds of Pa have been made, so a missing competing phase is likelier than usual.", "A partly filled 5f shell has several states in r²SCAN, and a calculation can end in one that is up to 0.1 eV per atom above the lowest, with another gap and another ranking of the magnetic orders.", "r²SCAN puts the filled 5f levels of protactinium too high and the empty ones too low, so the real gap may be much wider than r²SCAN's, as it was by 1.5 to 2 eV in our tests of three dioxides.", "With spin–orbit coupling a gap in r²SCAN+rVV10 is usually too narrow, so it needn't be nearer the real one than the gap without.", "r²SCAN+rVV10 can choose the wrong magnetic order, or give one to a crystal that really has none."], "caution": "Some of these results are doubtful; see the notes after them.", "values": {"electron_mass_mₑ": 11, "electron_masses_by_direction_mₑ": {"in the ab plane": 7.2, "along c": "over 50"}, "electron_density_of_states_mass_mₑ": 11, "effective_density_of_conduction_states_at_300_K_per_cm3": 9.6e+20, "conduction_bottom_at": "M", "distance_to_the_next_conduction_band_of_its_spin_eV": 0.0, "distance_to_the_conduction_bottom_of_the_other_spin_eV": 0.39, "hole_mass_mₑ": "over 50", "hole_masses_by_direction_mₑ": {"in the ab plane": "over 50", "along c": "over 50"}, "hole_density_of_states_mass_mₑ": 19, "effective_density_of_valence_states_at_300_K_per_cm3": 2.1e+21, "valence_top_at": "K", "distance_to_the_next_valence_band_of_its_spin_eV": "over 3", "distance_to_the_valence_top_of_the_other_spin_eV": "over 3"}, "structure": {"cell": {"a": 7.47, "c": 5.975}, "sites": [["Cs", "2d", "1/3", "2/3", 0.2631], ["Pa", "1a", 0, 0, 0], ["Cl", "6i", 0.1703, 0.8297, 0.7555]], "relaxed_in": "r²SCAN+rVV10", "starting_structure": "a calculated one, made by putting other elements into a structure from the Materials Project or the Crystallography Open Database and relaxing it with the learned potential PET-OMat"}, "ground_state": {"method": "r²SCAN+rVV10", "program": "dft", "energy_above_hull_meV_per_atom": 0, "magnetic_order": "ferromagnetic", "kind_of_order_is_decided_in_this_method": false}, "notes_on_the_results": {"notes": ["Electrons, whose edge lies at M: 7.21 mₑ in the ab plane and 170 along c, with a harmonic mean of 10.6. Their density-of-states mass, that of one band with both spins which would hold as many carriers as all their valleys do, is 11.4 mₑ. At the edge's own wavevector, the next band of its spin lies 0.13 eV higher. Among the states within 0.1 eV of the edge, that vertical distance falls to zero. The other spin's edge lies about 0.39 eV higher.", "The valence band comes within 0.02 eV of its top at M too.", "Holes, whose edge lies at K: 2200 mₑ in the ab plane and 96 along c, with a harmonic mean of 270. Their band comes within 0.02 eV of that edge at M, where the gap counts as direct. Their density-of-states mass, that of one band with both spins which would hold as many carriers as all their valleys do, is 19.4 mₑ. At the edge's own wavevector, the next band of its spin lies 3.19 eV lower. Among the states within 0.1 eV of the edge, that vertical distance falls to about 3.10 eV. The other spin's edge lies about 3.13 eV lower.", "The gap of these bands, 1.28 eV, is well under HSE06's, 3.39, so their edges may be other states than the real ones, or have other shapes.", "The remaining notes are on the crystal's structure and ground state.", "The ground state's moments on protactinium are the spins alone, without the orbital moments that spin–orbit coupling brings. The real moments on protactinium, and their order, may be quite different, or they may vanish.", "The magnetic order is undecided, since the lowest states are too close to rank with confidence."], "on_the_method": {"known_error": "We have no test on magnets or on bands as narrow as its electrons' and holes', whose masses depend strongly on the functional, and whose real carriers often hop as small polarons."}}, "run_times": {"this_property": ["r²SCAN+rVV10 single point with band energies, 5 runs (9 atoms, 288 k-points, spin-polarised): from 14 s (bands at 31 k-points) to 41 s (bands at 320 k-points) on 16 vCPUs (Intel Xeon), summing to 2.0 min.", "BoltzTraP2, band interpolation and Boltzmann transport (9 atoms, 10 bands, 195 irreducible k-points): 7 s on 4 vCPUs (AMD EPYC).", "Together these used 32 vCPU-minutes."]}}